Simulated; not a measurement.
{"formula": "Ba3Al2Bi4", "space_group": "C2/c", "property": "Bader charges", "method": {"name": "r²SCAN+rVV10, with Bader's analysis of the density", "program": "our DFT code", "known_error": "In our tests on over 100 crystals, our DFT code's and VASP's mean charges of an element differed by 0.01 e in the median, and by about 0.3 e at most, in perchlorates, where our DFT code's match a calculation with all the electrons."}, "notes": ["A Bader charge is not an oxidation state: in a salt it's usually smaller, and in an alloy it also counts how the atoms share the space.", "Our own script averages the atoms' charges, and gives any maximum of the density on a bond between two like atoms of a non-metal or metalloid to those atoms.", "The values leave out spin–orbit coupling.", "The remaining notes are on the crystal's structure and ground state.", "The ground state's two gaps alone don't show whether spin–orbit coupling has inverted the bands.", "Without spin–orbit coupling, the gap in r²SCAN+rVV10 of a compound of Pb, Bi or Po can be far wider than the real one, as it is in PbTe and Bi₂Te₃.", "With spin–orbit coupling a gap in r²SCAN+rVV10 is usually too narrow, unless the bands are inverted, so it needn't be nearer the real one than the gap without."], "structure": {"cell": {"a": 14.538, "b": 11.579, "c": 8.141, "beta": 97}, "sites": [["Ba", "4e", 0, 0.0994, 0.25], ["Ba", "8f", 0.1409, 0.3806, 0.6154], ["Al", "8f", 0.2034, 0.1244, 0.94], ["Bi", "8f", 0.1073, 0.3168, 0.0324], ["Bi", "8f", 0.165, 0.0784, 0.6015]], "relaxed_in": "r²SCAN+rVV10", "starting_structure": "a calculated one from the Alexandria database"}, "values": {"mean_charges_e": {"Ba": 1.31, "Al": 1.34, "Bi": -1.65}, "mean_basin_volumes_Å3": {"Ba": 31.5, "Al": 13.9, "Bi": 54.4}}, "ground_state": {"method": "r²SCAN+rVV10", "program": "our DFT code", "energy_above_hull_meV_per_atom": 30, "magnetic_order": "none"}, "run_times": {"this_property": ["Our DFT code, r²SCAN+rVV10 single point with Bader charges (18 atoms, 60 k-points): 25 s on 16 vCPUs (AMD EPYC)."]}}